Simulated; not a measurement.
{"formula": "BaYSe2", "space_group": "R-3m", "property": "Bader charges", "method": {"name": "r²SCAN+rVV10, with Bader's analysis of the density", "program": "our DFT code", "known_error": "In our tests on over 100 crystals, our DFT code's and VASP's mean charges of an element differed by 0.01 e in the median, and by about 0.3 e at most, in perchlorates, where our DFT code's match a calculation with all the electrons."}, "notes": ["A Bader charge is not an oxidation state: in a salt it's usually smaller, and in an alloy it also counts how the atoms share the space.", "Our own script averages the atoms' charges, and gives any maximum of the density on a bond between two like atoms of a non-metal or metalloid to those atoms.", "Electrons between the atoms, as in an electride, count as an atom's unless the density has a maximum there."], "values": {"mean_charges_e": {"Ba": 1.24, "Y": 1.82, "Se": -1.53}, "mean_basin_volumes_Å3": {"Ba": 27.8, "Y": 16.4, "Se": 35.2}}, "structure": {"cell": {"a": 4.249, "c": 21.99}, "sites": [["Ba", "3a", 0, 0, 0], ["Y", "3b", 0, 0, 0.5], ["Se", "6c", 0, 0, 0.2378]], "relaxed_in": "r²SCAN+rVV10", "starting_structure": "a calculated one from the Alexandria database"}, "ground_state": {"method": "r²SCAN+rVV10", "program": "our DFT code", "energy_above_hull_meV_per_atom": 6, "magnetic_order": "none"}, "run_times": {"this_property": ["Our DFT code, r²SCAN+rVV10 single point with Bader charges (4 atoms, 2,048 k-points): 22 s on 4 vCPUs (AMD EPYC)."]}}